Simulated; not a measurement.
{"formula": "TiCrP", "space_group": "P-62m", "property": "surface energy and work function", "of": {"face": "(0 0 0 1)", "terminations": ["Cr3P2, with Ti3P at 1.62 Å beneath it as cut", "Ti3P, with Cr3P2 at 1.62 Å beneath it as cut"]}, "method": {"name": "r²SCAN on a slab", "program": "dft", "known_error": "In our r²SCAN tests on four faces of Fe and Ni, work functions were 0.25 to 1.0 eV too low, and Fe's mean surface energy matched measurement; other magnets' are untested."}, "notes": ["The slab was started in the crystal's magnetic order, and no other was tried at the face.", "The surface stress is rough: in our test on one face of a metal, it went from 0.8 to 1.9 N/m with the mesh and the thickness.", "The moments are sizes, for each element's outermost atoms, however deep those lie. Each is within a sphere whose radius is about 0.4 of its atom's shortest bond, so a change in that bond at the face changes the value by that alone.", "The cut breaks 25.5 Ti–Cr (2.71 to 2.78 Å), 17.0 Ti–P (2.52 Å), 8.5 Cr–P (2.29 Å) and 8.5 Ti–Ti (3.23 Å) bonds per nm², for the two new faces together.", "The slab's two sides differ, so its energy and stress are their means, and any pair of numbers is in the order of the terminations.", "The slab is bare and stoichiometric. A learned potential (PET-OMat) chose its cut and starting positions, from which r²SCAN relaxed it, with its middle held. A reconstruction may have been missed, and no other thickness was tried.", "The remaining notes are on the crystal's structure and ground state.", "r²SCAN puts the magnetic metals Cr, Fe and Co too low in energy beside many of their compounds, so one that has been made can seem unstable, most of all where that element is among its competing phases."], "caution": "The crystal's structure or ground state is in some doubt; see the notes after the results.", "values": {"mean_surface_energy_J_per_m2": 2.14, "work_function_eV": [4.24, 3.52], "mean_tensile_surface_stress_averaged_over_directions_N_per_m": 2.0, "outer_atoms_move_out_from_slab_middle_A": [{"Cr": 0.31, "P": 0.18}, {"Ti": -0.05, "P": 0.21}], "moment_within_spheres_of_topmost_atoms_μB": [{"Cr": 3.21}, {"Cr": 1.16}], "their_moment_within_spheres_in_the_crystal_μB": [{"Cr": 0.46}, {"Cr": 0.46}]}, "structure": {"cell": {"a": 6.378, "c": 3.235}, "sites": [["Ti", "3f", 0.4048, 0, 0], ["Cr", "3g", 0.7466, 0, 0.5], ["P", "1a", 0, 0, 0], ["P", "2d", "1/3", "2/3", 0.5]], "relaxed_in": "r²SCAN", "starting_structure": "a measured one from the Crystallography Open Database", "slab": {"atoms": 36, "thickness_A": 12.9, "surface_cell": {"a": 6.38, "b": 6.38, "gamma": 120.0}}}, "ground_state": {"method": "r²SCAN", "program": "dft", "energy_above_hull_meV_per_atom": 5, "magnetic_order": "ferromagnetic"}, "notes_on_the_results": {"notes": ["The remaining notes are on the crystal's structure and ground state.", "The crystal lies 5 meV per atom above another structure of this formula, one built by analogy with a form of TiVP, in space group Pnma.", "DFT often gives a metal weak moments that the real one lacks, so this one's may not be real."]}, "run_times": {"this_property": ["The learned potential PET-OMat, first guess at the structure, which DFT may not use (9 atoms): 9 s on 4 vCPUs (Intel Xeon).", "The learned potential PET-OMat, screening and relaxations of candidate slabs, 3 runs (at most 96 atoms): from 36 s (1 face) to 3.1 min (10 faces) on 16 vCPUs (AMD EPYC), summing to 4.5 min.", "r²SCAN relaxation in a fixed cell, 3 runs (spin-polarised, cell with vacuum): from 84 s (36 atoms, 36 k-points, 6 steps) to 6.7 min (45 atoms, 36 k-points, 6 steps) on 16 vCPUs (AMD EPYC), summing to 9.8 min.", "r²SCAN single point, 6 runs (spin-polarised): from 24 s (9 atoms, 1,701 k-points) to 4.5 min (45 atoms, 64 k-points, cell with vacuum) on 16 vCPUs (AMD EPYC), summing to 9.6 min.", "Together these used 6.4 vCPU-hours.", "These runs were for 3 cuts of its faces together."]}}